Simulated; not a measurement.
{"stack_from_the_bottom_up": "W(110) | about 7.5 Cl atoms per nm² | W(110)", "subject": "The electrical resistance and the adhesion of a join that holds foreign atoms, such as an etch, a precursor or the air leaves, as at the floor of a via in a chip's wiring.", "series": ["Conductors on both sides of about 7.5 Cl atoms per nm² (what changes is the conductor)", "W(110) | about 7.5 Cl atoms per nm² | another conductor (what changes is that conductor, and with it the match of the lattices)", "Cl between two crystals of W(110) (what changes is its amount)", "About 7.5 foreign atoms per nm² between two crystals of W(110) (what changes is their element)"], "method": {"structure": "Plane-wave PAW r²SCAN in our DFT code, at 0 K, with a smooth cutoff centred on 450 eV and no spin–orbit coupling. The slab has 88 atoms and 57 Å², with vacuum beyond it and a dipole correction. Its crystals share one plane lattice, at which each bulk was relaxed along the normal. Each lead's outer planes keep that bulk's spacing, and the upper ones move as one block. The rest was relaxed with 14 k-points in the plane and 0.2 eV of Gaussian smearing, without spin.", "search": "The learned potentials PET-MAD-XS and PET-MAD proposed forms, in 2,700 relaxations and short anneals. Those varied each crystal's translation and twin, the foreign atoms' places, and the number of each lead's atoms at its face (by whole formula units), which come from or go to its bulk. The first, independent searches ended 0.03, 0.04, 0.05 and 0.05 J/m² over PET-MAD's lowest, and others went on from their forms, so a lower one may well exist. r²SCAN relaxed 12 forms, and the lowest that kept both leads' crystals whole is given. The faces, their orientation and the repeat were chosen, and the foreign atoms were kept at the join and from forming a gas's molecules, so their loss wasn't tried.", "resistance": "Landauer transmission at zero bias between two semi-infinite perfect crystals, from plane-wave PAW DFT in our DFT code, in r²SCAN, PBEsol, LAK (the meta-GGA of Lebeda, Aschebrock and Kümmel) and PBEsol+SOC (with spin–orbit coupling), all on one structure. The junction's potential comes from a slab of 168 atoms, with about 15 Å or more of each crystal, k-points that span 38 Å or more, a Gaussian smearing of 0.1 eV and no search for lower electronic states. Each crystal's potential comes from a bulk run of its own. The plane waves fade out smoothly around 360 eV in r²SCAN, 390 eV in PBEsol, 570 eV in LAK and 390 eV in PBEsol+SOC. The conductance per area, G, is averaged over the electrons' energies at 300 K, with the atoms at rest, and is summed over 100 inequivalent k-points in r²SCAN, on a fixed mesh of 14×14. With G₁ and G₂ the perfect crystals' ballistic conductances, the specific resistance is 1/G − (1/G₁ + 1/G₂)/2, a formula that takes the arriving electrons' directions to be randomised. 1 fΩ m² is 10⁻¹⁵ Ω m².", "adhesion": "The work of separation is the least that was found for a cut at the join, with the foreign atoms free to take any place on either face, so a fast crack may need more. The leads' atoms only relax after each such move, though that can rebuild a face. None comes from or goes to the bulk on parting, so the faces keep any vacancies of the join. The potentials relaxed 702 partings, and r²SCAN their best 6. Those came from two independent searches, whose works agreed within 0.01 J/m². They tried other places for the foreign atoms only in cuts that ran among them or within about a plane of the nearest, though then from any depth, and only relaxed the other cuts. Each half keeps the stack's plane lattice, and was shaken and relaxed by r²SCAN, with no other search for reconstructions. The energies are single points with 30 k-points and 0.15 eV of smearing, extrapolated to none, each with a search for lower electronic states, which tries other magnetic orders in r²SCAN only. PBEsol and RPBE use r²SCAN's structures, scaled evenly to their own mean volume of the two leads."}, "checks_and_errors": {"resistance": "This method missed its lab check. On sharp joins of 27 pairs of elemental metals, the main method differed from the resistances measured in cold, mostly sputtered multilayers by a factor of 1.8 on average, with 16 too high, and several off by over threefold. A magnet counted by a quarter of the sum of its two spins' resistances. Without the 4 pairs that mix most in those samples the mean factor was 1.6. Where two pairs' measurements differ by over 75%, it ordered them rightly 83% of the time. Through a layer of h-BN it was many orders of magnitude under the one measurement, whose transferred sheet may not have been in clean contact. We found no usable measurement for a conducting liner, a residue or a compound's join. As a second code, SIESTA with TBtrans repeated 88 of our smaller junctions in PBEsol, on the same structures and by the same formula. Of those, 53 had a liner or residue, and 81 were drawn at random. It gave no result on 2 more. It hadn't finished 2 more. Our DFT code's whole resistance differed from SIESTA's by a median 1.9%, and by at most 17%.", "adhesion": "Works of adhesion missed our lab check, on 12 similar pairs, nearly all with Cu. Clean cells at 0 K differed from the measurements, most of which were made hot, by 99% of their size on average (10 too high).", "our_tests_of_these_stacks": "In 12 stacks, longer leads with refined k-points moved the resistance by under 4%, but by 9% through graphene. In eight, denser k-points moved the work by under 1%. The structure is far less sure. Nearly tied forms have differed twofold in resistance. In ten such joins a repeat of 1.6 to 2 times the area, with nearly the same amount, changed the resistance by a median 11% and by up to 33%. It changed the work by a median 11% and by up to 43%, except that the weakest join's doubled. Those changes include any misses of the searches. In 12 drawn at random, a search of twice the effort from another seed ended over 0.01 J/m² lower twice and higher twice, by up to 0.09 J/m² (about 4% of a typical work). ", "limits": "A join with foreign atoms is in the lowest form that was found with the conductors' faces free to rearrange, and not as a process would leave it. Leads of one conductor are aligned or twinned, so their clean join has no ordinary grain boundary and little or no resistance, whereas two conductors' has its own. The repeat is too small for wide islands. Semilocal functionals can make an oxide or a halide conduct too well."}, "layers_in_r²SCAN": {"lower W": {"crystal": "bcc", "surface_cells": 8, "principal_strains_in_the_plane_percent": [0.0, 0.0], "strain_along_the_normal_percent": 0.0}, "Cl": {"atoms": {"Cl": 4}, "atoms_per_nm2": 7.0, "range_of_their_heights_A": 3.38}, "upper W": {"crystal": "bcc", "surface_cells": 8, "principal_strains_in_the_plane_percent": [0.0, 0.0], "strain_along_the_normal_percent": 0.0, "least_angle_between_its_closest_rows_and_those_of_the_crystal_below_deg": 0}, "the_conductor's_atoms_at_the_join_beyond_two_perfect_faces": 4}, "resistance": {"by_method": {"r²SCAN": {"specific_resistance_fOhm_m2": 1.53, "conductance_per_fOhm_m2": 0.36, "perfect_crystal's_ballistic_conductance_per_fOhm_m2": 0.8, "percent_of_channels_reflected": 55.0, "change_in_the_resistance_on_every_other_k_point_percent": -0.9}, "PBEsol": {"specific_resistance_fOhm_m2": 1.4, "conductance_per_fOhm_m2": 0.3957, "perfect_crystal's_ballistic_conductance_per_fOhm_m2": 0.89, "percent_of_channels_reflected": 55.6, "change_in_the_resistance_on_every_other_k_point_percent": 0.3}, "LAK": {"specific_resistance_fOhm_m2": 1.66, "conductance_per_fOhm_m2": 0.3234, "perfect_crystal's_ballistic_conductance_per_fOhm_m2": 0.697, "percent_of_channels_reflected": 53.6, "change_in_the_resistance_on_every_other_k_point_percent": 1.9}, "PBEsol+SOC": {"specific_resistance_fOhm_m2": 1.69, "conductance_per_fOhm_m2": 0.3299, "perfect_crystal's_ballistic_conductance_per_fOhm_m2": 0.747, "percent_of_channels_reflected": 55.8, "change_in_the_resistance_on_every_other_k_point_percent": -2.0}}, "range_across_methods_as_percent_of_their_mean": 18.3, "what_it_adds_to_a_via_of_10_by_10_nm_in_r²SCAN_ohm": 15.3}, "adhesion": {"the weakest cut": {"work_of_separation_J_m2": {"r²SCAN": 1.81, "PBEsol": 2.4, "RPBE": 1.15}, "Cl_atoms_on_each_half": {"lower": 2, "upper": 2}, "outer_layers_of_each_relaxed_half_ending_at_its_face": {"lower": "8 W / 6 W / 2 Cl", "upper": "8 W / 6 W / 2 Cl"}, "work_functions_of_the_parted_faces_in_r²SCAN_eV": {"lower half": 4.43, "upper half": 4.45}}}, "other_low_forms": [{"r²SCAN_energy_over_the_given_form_J_m2": 0.06, "the_conductor's_atoms_at_the_join_beyond_two_perfect_faces": -4, "r²SCAN_specific_resistance_fOhm_m2": 2.21}, {"r²SCAN_energy_over_the_given_form_J_m2": 0.067, "the_conductor's_atoms_at_the_join_beyond_two_perfect_faces": -4, "r²SCAN_specific_resistance_fOhm_m2": 2.05}], "with_copper_for_comparison": {"Cu(111) | about 7.5 Cl atoms per nm² | Cu(111)": {"specific_resistance_fOhm_m2": {"r²SCAN": 3.69, "PBEsol": 2.92, "LAK": 4.34}, "work_of_separation_J_m2": {"r²SCAN": 0.26, "PBEsol": 0.26}}}, "bonds_and_charges_in_r²SCAN": {"Cl": {"its_atoms": {"Cl": {"atoms": 4, "mean_bader_charge_e": -0.75}}, "their_neighbours": {"Cl-Cl": {"shortest_A": 2.81}, "Cl-W": {"shortest_A": 2.42, "within_2.96_A": {"for_each_atom": 4.0, "mean_A": 2.44}}}, "the_leads'_atoms_within_its_range_of_heights": {"W": {"atoms": 12, "mean_bader_charge_e": 0.14}}, "the_leads'_atoms_that_it_touches_beyond_that_range": {"W": {"atoms": 6, "mean_bader_charge_e": 0.11}}}, "the leads' deeper relaxed planes": {"lower W": {"W": {"atoms": 13, "mean_bader_charge_e": 0.03}}, "upper W": {"W": {"atoms": 16, "mean_bader_charge_e": 0.01}}}, "net_bader_charge_e_per_nm2": {"Cl": -5.3}}, "notes": ["From the bottom up, the repeat's layers of atoms around the Cl are 8 W / 8 W / 6 W + 1 Cl / 1 Cl / 1 Cl / 6 W + 1 Cl / 8 W / 8 W, with 2.2, 2.2, 0.9, 0.7, 0.9, 2.2 and 2.2 Å between their mean heights. The plane there that the fewest bonds between the leads' atoms cross has 60% as many as in the lower crystal, counting a bond as fading from 2.83 to 3.16 Å."], "structure": {"about": "The relaxed slab. Its first 16 atoms and its next 16 are perfect crystal, which the lower and the upper lead continue.", "cell_A": [[7.7624, 0.0, 0.0], [2.5875, 7.3185, 0.0], [0.0, 0.0, 36.0]], "atoms_A": [["W", 5.175, 3.659, 8.741], ["W", 5.175, 6.404, 8.741], ["W", 2.587, 1.83, 8.741], ["W", 2.587, 4.574, 8.741], ["W", 0.0, 0.0, 8.741], ["W", 7.762, 2.744, 8.741], ["W", 7.762, 5.489, 8.741], ["W", 5.175, 0.915, 8.741], ["W", 6.469, 4.574, 6.5], ["W", 3.881, 0.0, 6.5], ["W", 3.881, 2.744, 6.5], ["W", 3.881, 5.489, 6.5], ["W", 1.294, 0.915, 6.5], ["W", 1.294, 3.659, 6.5], ["W", 9.056, 6.404, 6.5], ["W", 6.469, 1.83, 6.5], ["W", 5.167, 0.922, 26.785], ["W", 7.755, 5.496, 26.785], ["W", 7.755, 2.751, 26.785], ["W", 7.755, 0.007, 26.785], ["W", 2.58, 4.581, 26.785], ["W", 2.58, 1.837, 26.785], ["W", 5.167, 6.411, 26.785], ["W", 5.167, 3.666, 26.785], ["W", 6.461, 1.837, 29.026], ["W", 9.048, 6.411, 29.026], ["W", 9.048, 3.666, 29.026], ["W", 1.286, 0.922, 29.026], ["W", 3.873, 5.496, 29.026], ["W", 3.873, 2.751, 29.026], ["W", 3.873, 0.007, 29.026], ["W", 6.461, 4.581, 29.026], ["W", 1.409, 1.018, 15.47], ["W", 1.328, 3.661, 15.463], ["W", 6.432, 4.468, 15.491], ["W", 7.893, 2.823, 17.818], ["W", 3.876, 5.379, 15.391], ["W", 6.291, 7.238, 15.482], ["W", 3.893, 2.738, 15.492], ["W", 5.055, 6.416, 17.793], ["W", 2.59, 1.829, 13.217], ["W", 2.613, 4.534, 13.226], ["W", 0.026, 0.003, 13.223], ["W", 7.774, 2.754, 13.235], ["W", 7.77, 5.459, 13.284], ["W", 5.128, 0.977, 13.148], ["W", 5.195, 3.644, 13.183], ["W", 5.173, 6.383, 13.236], ["W", 3.871, 2.748, 10.962], ["W", 3.883, 5.487, 10.98], ["W", 1.297, 0.904, 10.991], ["W", 9.043, 3.655, 11.001], ["W", 9.06, 6.389, 10.994], ["W", 6.472, 1.826, 10.981], ["W", 6.469, 4.577, 10.983], ["W", 3.889, -0.002, 11.001], ["W", 3.864, 5.523, 20.1], ["W", 3.844, 2.79, 20.054], ["W", 3.849, 0.027, 19.992], ["W", 6.44, 4.587, 20.046], ["W", 6.474, 1.858, 20.056], ["W", 9.091, 6.342, 20.134], ["W", 9.051, 3.669, 20.068], ["W", 1.299, 0.93, 20.05], ["W", 5.172, 6.408, 22.307], ["W", 5.166, 3.668, 22.309], ["W", 5.155, 0.932, 22.29], ["W", 7.754, 5.505, 22.285], ["W", 7.745, 2.76, 22.296], ["W", 7.753, 0.013, 22.304], ["W", 2.581, 4.571, 22.327], ["W", 2.573, 1.825, 22.285], ["W", 3.876, 0.008, 24.532], ["W", 6.46, 4.58, 24.546], ["W", 6.46, 1.835, 24.539], ["W", 9.049, 6.414, 24.54], ["W", 9.049, 3.667, 24.532], ["W", 1.286, 0.925, 24.538], ["W", 3.872, 5.498, 24.543], ["W", 3.874, 2.749, 24.544], ["Cl", 8.663, 6.993, 14.955], ["Cl", 2.804, 6.886, 17.017], ["Cl", 6.123, 2.19, 16.27], ["W", 5.066, 3.702, 17.898], ["W", 2.579, 4.596, 17.79], ["W", 7.62, 5.354, 17.803], ["W", 2.596, 1.872, 17.825], ["Cl", 5.59, 0.356, 18.33]]}, "run_times": ["r²SCAN relaxation of a bulk crystal, in our DFT code (1 atoms): 5 s on 8 vCPUs (AMD EPYC).", "r²SCAN relaxation of the bulk crystals on their common plane lattice, in our DFT code (1 atoms): 11 s on 16 vCPUs (AMD EPYC).", "search for the stack's forms with the learned potentials PET-MAD-XS and PET-MAD, 10 runs (80 to 88 atoms): 851 to 3,010 s each on 16 vCPUs (AMD EPYC, Intel Xeon).", "r²SCAN relaxation of the stack, in our DFT code, 12 runs (79 to 89 atoms): 21 to 50 s each on one H200.", "r²SCAN single point of a strained bulk crystal, in our DFT code (1 atoms): 15 s on 16 vCPUs (AMD EPYC).", "r²SCAN single point, in our DFT code, 5 runs (40 to 88 atoms): 25 to 45 s each on one H200.", "search for the weakest cut with the learned potentials PET-MAD-XS and PET-MAD, 2 runs (88 atoms): 216 to 229 s each on 16 vCPUs (AMD EPYC).", "r²SCAN relaxation of one of the parted halves, in our DFT code, 12 runs (39 to 49 atoms): 8 to 15 s each on one H200.", "PBEsol relaxation of a bulk crystal, in our DFT code (1 atoms): 4 s on 8 vCPUs (AMD EPYC).", "PBEsol single point, in our DFT code, 3 runs (40 to 88 atoms): 13 to 22 s each on one H200.", "RPBE relaxation of a bulk crystal, in our DFT code (1 atoms): 5 s on 8 vCPUs (AMD EPYC).", "RPBE single point, in our DFT code, 3 runs (40 to 88 atoms): 16 to 24 s each on one H200.", "r²SCAN transmission in our DFT code, 2 runs (160 to 168 atoms): 60 to 61 s each on one H200.", "PBEsol transmission in our DFT code (168 atoms): 62 s on one H200.", "LAK transmission in our DFT code (168 atoms): 83 s on one H200.", "PBEsol+SOC transmission in our DFT code (168 atoms): 315 s on one H200.", "r²SCAN transmission in our DFT code (160 atoms): 62 s on one H100."]}